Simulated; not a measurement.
{"material": "amorphous Si₆₉Al₃₁ oxynitride with 65% N", "nominal_atomic_percent": {"Al": 12.96, "N": 37.83, "O": 20.37, "Si": 28.84}, "how_its_cells_were_made": "The learned potential PET-MAD-S 1.6 cooled 6 melts of about 100 atoms (starting temperature 3700 to 4300 K) at 81 to 94 K/ps, with its pressure corrected to DFT's, to 45% of their starting temperature, and then to 300 K in a few ps. VASP, in r²SCAN+rVV10 without spin, then relaxed each glass's atoms and volume at 0 K. Springs kept the hot anions from pairing. So fast a quench leaves more disorder than a real glass has, and the composition may really crystallise or unmix.", "cell": "Number 6 of 6. One cell's values scatter about the glass's.", "atoms_in_the_cell": {"Al": 13, "N": 39, "O": 21, "Si": 30}, "structure": {"method": "A learned potential's quench, last relaxed in r²SCAN+rVV10 by our DFT code.", "cubic_cell_side_angstrom": 10.444, "positions_angstrom": {"Al": [[5.85, 5.73, 10.08], [0.25, 6.68, 7.33], [2.83, 9.81, 0.2], [8.58, 8.36, 5.63], [8.69, 2.12, 1.65], [2.41, 5.05, 8.71], [9.94, 0.67, 4.31], [0.27, 8.89, 9.79], [1.48, 7.91, 2.69], [0.96, 2.78, 2.45], [1.44, 1.8, 9.41], [9.25, 2.41, 7.04], [2.88, 6.8, 5.75]], "N": [[10.22, 2.86, 1.03], [6.5, 4.32, 0.65], [5.8, 7.14, 0.88], [2.17, 8.16, 6.85], [4.57, 10.06, 10.44], [2.27, 5.43, 4.49], [10.36, 7.47, 5.63], [5.11, 2.13, 1.31], [2.26, 6.77, 9.47], [5.94, 1.82, 6.15], [9.48, 10.21, 9.64], [6.93, 9.09, 9.58], [4.67, 6.72, 6.17], [8.01, 1.02, 8.02], [2.62, 3.44, 2.32], [7.71, 1.89, 0.16], [2.32, 8.47, 4.26], [8.29, 8.41, 1.66], [8.91, 5.19, 4.71], [6.71, 6.05, 8.43], [4.81, 7.71, 3.53], [4.36, 5.12, 2.35], [4.33, 5.18, 8.79], [9.28, 2.2, 5.19], [4.47, 7.95, 8.56], [0.9, 1.09, 3.15], [3.65, 10.42, 2.6], [1.55, 9.18, 1.4], [4.04, 3.76, 6.39], [2.71, 2.97, 8.52], [10.14, 2.53, 8.9], [6.79, 5.78, 3.08], [6.4, 9.9, 1.96], [7.84, 3.51, 7.47], [4.97, 9.53, 5.18], [7.14, 7.29, 5.27], [5.61, 2.64, 8.86], [10.31, 7.16, 3.08], [1.82, 5.48, 7.01]], "O": [[10.43, 7.23, 0.47], [0.2, 3.92, 3.53], [2.07, 1.02, 0.51], [8.83, 5.58, 1.52], [9.33, 5.63, 7.33], [6.43, 4.44, 5.31], [1.4, 0.9, 7.88], [5.36, 10.34, 7.77], [1.96, 6.24, 1.82], [2.03, 9.3, 9.22], [8.1, 3.4, 2.83], [8.83, 4.77, 9.64], [8.5, 9.53, 4.27], [0.32, 10.11, 5.53], [10.33, 7.88, 8.48], [8.21, 8.99, 7.15], [4.85, 2.86, 3.87], [1.6, 2.88, 5.95], [3.41, 0.96, 6.27], [1.0, 4.76, 10.09], [8.77, 0.72, 2.65]], "Si": [[5.33, 3.25, 5.36], [9.33, 7.09, 1.73], [8.9, 1.37, 9.48], [4.32, 3.56, 8.17], [6.78, 2.21, 7.64], [1.89, 0.27, 2.16], [8.09, 5.05, 8.15], [6.77, 8.57, 0.79], [2.34, 1.89, 7.05], [4.94, 0.4, 6.29], [7.94, 9.75, 2.72], [5.38, 6.51, 2.44], [5.53, 7.82, 5.16], [3.91, 9.18, 3.82], [8.19, 9.72, 8.54], [10.01, 3.8, 10.09], [1.32, 6.29, 0.25], [2.39, 4.32, 5.89], [5.16, 6.49, 7.8], [5.31, 9.36, 9.07], [10.22, 6.24, 4.45], [9.24, 3.58, 4.24], [5.0, 0.38, 1.51], [6.22, 2.72, 0.08], [1.19, 8.78, 5.62], [2.73, 5.06, 2.83], [2.74, 8.04, 8.43], [4.34, 3.31, 2.37], [7.26, 5.7, 4.71], [7.5, 4.76, 1.96]]}}, "density": {"method": "The volume that VASP's r²SCAN+rVV10 gave after the learned potential's quench.", "known_error": "It was 4% from the measured density (root mean square) in 45 oxide glasses and dense films.", "g_per_cm3": 3.03}, "thermal_conductivity": {"method": "Calculated by the harmonic theory of Allen and Feldman, in r²SCAN+rVV10 without spin, by our plane-wave PAW DFT code. That relaxed the cell's atoms again at its volume, to 0.003 eV/Å, and found its force constants by perturbation theory, at 500 eV and Γ. They were interpolated to 4×4×4 wavevectors, with the long-ranged forces of the Born charges. A mode's diffusivity sums its couplings to the others by the heat flux, and we gave that sum's delta function a Gaussian's standard deviation of 1.7 meV, which is four spacings of the lower half of the modes. The modes have Bose–Einstein statistics, and the structure is frozen at every temperature. Anharmonicity, the long free paths of sound waves, any electrons' heat and a film's interfaces are left out.", "known_error": "It usually reads low, and it failed its check on films. For about 55 bulk oxide glasses at room temperature, it gave a median 0.8 of the measured value, and 0.65 to 1.1 for eight in ten. About a quarter of those were measured as diffusivities, which we multiplied by our own heat capacities. For 19 oxide and nitride films the median was 0.8 too, but that range was 0.5 to 1.6, and it predicted the changes between one laboratory's films no better than assuming none. In–Zn and In–Ga–Zn oxides read 0.45 to 0.75, and no oxide of Hf or Zr could be checked. Other temperatures are nearly unchecked, and the cold values can be much lower still, as Si₃N₄'s was at 100 K.", "at_300_k_w_per_m_k": 1.37, "along_x_y_and_z_at_300_k_w_per_m_k": [1.32, 1.34, 1.43], "by_temperature_w_per_m_k": {"100 K": 0.507, "150 K": 0.82, "200 K": 1.06, "250 K": 1.23, "300 K": 1.37, "400 K": 1.54, "500 K": 1.65, "600 K": 1.71}}, "dielectric_response": {"method": "Perturbation theory in r²SCAN+rVV10 by our DFT code, on a shifted 2×2×2 mesh, with the ions' part from the harmonic modes at Γ. One soft mode can dominate that part in a cell.", "known_error": "These weren't themselves checked against measurements. In 356 oxide cells both constants were a median 2% above those of a method in VASP, whose static constant erred by about 25% against measured oxides. That one was 1.6 to 1.8 times too high for five of nine films with much La or Zr, and only 0.4 to 0.6 of the four highest measured constants, those of Nb₂O₅, SrTa₂O₆, LaLuO₃ and a bismuth borate.", "electronic_dielectric_constant": 3.65, "static_dielectric_constant": 9.63, "mean_born_charges_e": {"Al": 2.81, "N": -2.36, "O": -2.01, "Si": 3.25}}, "run_times": ["r²SCAN+rVV10 relaxation, perturbation theory with a field and Allen–Feldman sums in our DFT code (103 atoms): 371 s on 16 vCPUs (AMD EPYC)."]}